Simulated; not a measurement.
{"formula": "Ca3AlP3", "space_group": "P-1", "property": "effective masses", "method": {"name": "r²SCAN+rVV10 without spin–orbit coupling or phonons, as the bare bands' conductivity masses, averaged over each edge's carriers at 300 K", "program": "The DFT code and BoltzTraP2 26.3.1", "known_error": "In our tests against HSE06 with spin–orbit coupling, r²SCAN's mean masses were 8% off for the electrons of 12 semiconductors and 13% off for the holes of nine, which were mostly too light."}, "notes": ["A carrier's mass is the harmonic mean over directions.", "The distance to the next band is the least at one k-point, among the states within 0.1 eV of the edge.", "Coordinates of k are in the reciprocal axes of the conventional cell.", "The remaining notes are on the crystal's structure and ground state.", "The gap in r²SCAN+rVV10 is typically 20 to 30% too narrow, by our tests."], "caution": "The crystal's structure or ground state is in some doubt; see the notes after the results.", "values": {"electron_mass_mₑ": 0.9, "electron_masses_by_direction_mₑ": {"at 22° from [1−10]": 0.65, "at 16° from [110]": 0.92, "at 2° from c": 1.4}, "electron_density_of_states_mass_mₑ": 2.0, "effective_density_of_conduction_states_at_300_K_per_cm3": 7.3e+19, "conduction_bottom_at": "near k = (0.37, 0.36, 0.63)", "distance_to_the_next_conduction_band_eV": 0.17, "hole_mass_mₑ": 0.83, "hole_masses_by_direction_mₑ": {"at 4° from the normal to the ac plane": 0.34, "at 9° from c": 1.9, "at 9° from the normal to the bc plane": 6.5}, "hole_density_of_states_mass_mₑ": 1.4, "effective_density_of_valence_states_at_300_K_per_cm3": 4.3e+19, "valence_top_at": "Γ", "distance_to_the_next_valence_band_eV": 0.12}, "structure": {"cell": {"a": 7.062, "b": 7.039, "c": 7.772, "alpha": 65.19, "beta": 89.41, "gamma": 85.69}, "sites": [["Ca", "2i", 0.0368, 0.2877, 0.4223], ["Ca", "2i", 0.1479, 0.2402, 0.9883], ["Ca", "2i", 0.4513, 0.7376, 0.726], ["Al", "2i", 0.363, 0.674, 0.3238], ["P", "2i", 0.2366, 0.6013, 0.0775], ["P", "2i", 0.2524, 0.9749, 0.3604], ["P", "2i", 0.2967, 0.3965, 0.6304]], "relaxed_in": "r²SCAN+rVV10", "starting_structure": "a calculated one from the Open Quantum Materials Database"}, "ground_state": {"method": "r²SCAN+rVV10", "program": "dft", "energy_above_hull_meV_per_atom": 108, "magnetic_order": "none"}, "notes_on_the_results": {"notes": ["The remaining notes are on the crystal's structure and ground state.", "The crystal lies 108 meV per atom above another structure of this formula, one built by analogy with a form of Ca₃InP₃, in space group Pnma."]}, "run_times": {"this_property": ["r²SCAN+rVV10 single point with band energies, 5 runs (14 atoms, 36 k-points): from 9 s (bands at 82 k-points) to 18 s (bands at 296 k-points) on 16 vCPUs (Intel Xeon), summing to 68 s.", "r²SCAN+rVV10 single point with band energies (14 atoms, 36 k-points, bands at 1 k-point): 12 s on 4 vCPUs (Intel Xeon).", "BoltzTraP2, band interpolation and Boltzmann transport (14 atoms, 7 bands, 590 irreducible k-points): 6 s on 4 vCPUs (AMD EPYC).", "Together these used 19 vCPU-minutes."]}}